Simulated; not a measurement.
{"formula": "FeZn7", "space_group": "Fm-3m", "property": "electric field gradients and quadrupole couplings", "method": {"name": "r²SCAN", "program": "dft", "known_error": "In our tests on 74 crystals, none a known magnet or with a U, 83 quadrupole couplings lay typically 10% from the measured ones, but small ones can be far off, and in four salts with nearly degenerate d orbitals Fe's Mössbauer splittings were mostly 1.6 to 3 times too large."}, "notes": ["The gradients are for atoms at rest. Vzz is the tensor's principal value of largest size. A coupling is the size of eQVzz/h, for the isotope's tabulated quadrupole moment Q (Stone, IAEA, INDC(NDS)-0833, 2021). A site's number counts its element's sites in the structure's order.", "The gradients are those of the magnetic state, whose order, uneven filling of the orbitals or slight distortion can give a site a gradient or an asymmetry that the structure's symmetry forbids. Where it makes a site's atoms differ, the largest is given. An NQR line leaves out the hyperfine field of that order, which would split it.", "The remaining notes are on the crystal's structure and ground state.", "r²SCAN puts the magnetic metals Cr, Fe and Co too low in energy beside many of their compounds, so one that has been made can seem unstable, most of all where that element is among its competing phases.", "r²SCAN can give a metal moments that are too large, or that the real one lacks, and can choose the wrong order."], "structure": {"cell": {"a": 7.57}, "sites": [["Fe", "4a", 0, 0, 0], ["Zn", "4b", 0.5, 0.5, 0.5], ["Zn", "24d", 0, 0.25, 0.25]], "relaxed_in": "r²SCAN", "starting_structure": "a calculated one from the Alexandria database"}, "values": {"sites": {"Fe": {"Vzz_1e21_V_per_m2": 0.0}, "Zn1": {"Vzz_1e21_V_per_m2": 0.0}, "Zn2": {"Vzz_1e21_V_per_m2": -3.74, "asymmetry": 0.16, "Vzz_axis": "along ⟨110⟩ (towards a neighbouring Fe)", "isotope": "67Zn", "quadrupole_coupling_size_MHz": 11.0, "highest_NQR_line_MHz": 3.3}}}, "ground_state": {"method": "r²SCAN", "program": "dft", "energy_above_hull_meV_per_atom": 27, "magnetic_order": "ferromagnetic"}, "run_times": {"this_property": ["r²SCAN single point with electric field gradients (8 atoms, 15×15×15 k-mesh, spin-polarised): 23 s on 16 vCPUs (AMD EPYC).", "r²SCAN single point with electric field gradients (8 atoms, 12×12×12 k-mesh, spin-polarised): 42 s on 4 vCPUs (AMD EPYC).", "Together these used 8.9 vCPU-minutes."]}}